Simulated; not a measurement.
{"what": "the Si 2p and N 1s XPS lines at a defect", "defect": "a vacancy of N", "passivant": "H", "place": "0.1 Å into the Si from interface 1, Si(001) under Si₃N₄", "stack": "Si₃N₄ on Si(001)", "series": ["XPS lines: the passivants of one N vacancy (at N219, a vacancy of N) in a stack of Si₃N₄ on Si(001), by the passivant"], "model": "The clean cell has 253 atoms and is 11.5 × 11.5 Å in the plane. It repeats 19 Å of Si and 10 Å of amorphous Si₃N₄, with no vacuum. In the plane the Si has r²SCAN's lattice constant (a = 5.444 Å). The film is one small network of about 2.9 g/cm³, which stands in for the glass. 12% of its atoms are H, which its band edges and permittivity leave out. The channel's atoms with one, two and three bonds to N number 1, 6 and 2 at interface 1, and 2, 5 and 3 at interface 2. The cell has one twofold N atom and one fourfold N atom. The cell is one of 48 networks that were annealed by switching bonds under a model of springs, with 18 H atoms on chosen sorts of site. The learned potential PET-MAD relaxed the lowest, and r²SCAN chose among eight for a low energy, a clean gap, a small field in the channel and a usual density. The cell was aged until 47 anneals and pushes with PET-MAD proposed nothing that r²SCAN put 0.01 eV lower. r²SCAN then relaxed its atoms and its period. A real interface has many local structures, and this is only one.", "method": "XPS binding energies by ΔSCF in VASP 6.6.1, with plane waves to 420 eV and PAW potentials, in the screened hybrid HSE06, the meta-GGA r²SCAN and the GGA PBEsol, each self-consistent. A binding energy is the total energy with one core electron taken from one atom, less the ground state's, with the atoms held. The valence electrons relax about the hole. The hole is spherical and has no spin, and the other core electrons are frozen, so there are no multiplets, spin–orbit splittings, satellites or widths. The structures were relaxed beforehand in our DFT code's HSE06. The runs have the one k-point (¼, ¼, ¼). The electron leaves the cell, and the hole's periodic images are removed by this study's own solution of Komsa and Pasquarello's model, with the layers' calculated optical permittivities. That leaves a lone hole at its nearest interface, with the thick layer on each side going on for ever, and with any layer of under 8.5 Å between them as it is. No layer has free carriers. The defect has the lowest form that a search found near its site, from starts that were built by rule or proposed by learned potentials. It's named as it was built, and its bonds show what it became. Only a few of the added and near atoms have a hole. Most near ones were picked for a bond to an added atom or for the largest change of their potential in our DFT code, so they aren't typical. Each charge has the spin that a search for lower electronic states found in our DFT code, and keeps it with the hole. Of the charges that stayed at the defect, those given are up to three that HSE06 has lowest as the Fermi level crosses the gap of Si, with the one at its top, and the neutral one of a bare O vacancy. None under −4 was tried, and those over +4 only for some impurities and added protons. The defect's own images are removed by that model too, with static permittivities, and its cell is lined up with the clean stack at the far atoms. The PAW files are H, N and Si_GW. VASP's warning from BRMIX comes once, as a charged cell's run starts from neutral atoms' densities, and is harmless there. Where mixing didn't settle, a run went on by direct minimisation, and any error from FEXCP is that first try's.", "known_errors": "Against measurements, this study's HSE06 values (r²SCAN's at metals) were off on average by 0.32 eV (28.4%) in 55 shifts of atoms at interfaces or defects (with the right sign in 50 of the 51 of 0.3 eV or more), 0.33 eV (12.1%) in 16 shifts between layers (with the right sign in 16 of the 16 of 0.3 eV or more) and 0.42 eV (42% of a typical shift of 1 eV) in 38 lines counted from another element's or from a metal's Fermi level. Our marks are 25% with nine right signs in ten for each of the first two groups, and 0.5 eV for the third. By those, the first misses. Without GeO₂'s values, whose miss led us to change Ge's PAW file, the first group was 0.29 eV (26.6%) off, and the first misses. 49 more measured values have no calculated one. A measured peak's assignment to a bonding is itself often inferred, and some were measured on another shell, as Ga's and Ge's 3d. Of the shifts in the first two groups, Si's 36 were 0.20 eV (10.8%) off. As a test of the frozen core, HSE06's shifts between gas molecules were set against all-electron ΔSCF in PySCF: Si 2p was, on average over 5 shifts, 0.26 eV (12%) too large; N 1s was, on average over 5 shifts, 0.07 eV (2%) off. In r²SCAN, a cell of twice the area moved six shifts in three clean stacks by up to 0.04 eV (4% of a shift of 1 eV), and a 4 × 4 mesh of k-points by up to 0.01. A shift between two layers includes this model's interface dipole. Its error can only be judged from the band offsets, which have the functional's own error too. In our DFT code's HSE06 its barrier for holes from Si into amorphous Si₃N₄, as a mean over its interfaces, is 0.43 eV (23%) under the median of 5 laboratories' measurements. Over this study's defects the size checks average 0.02, 0.03 and 0.07 eV at charges 0, ±1 and ±2 (about 9, 3 and 6% of the initial-state changes), though far-reaching forms have none. At ±3 and ±4, where few have one, the correction for the defect's images averages 0.4 eV (25%). No higher charge has one, so those are the least sure. ", "notes": ["With the defect in charge 0, H254 lies 1.5 Å from the site of N219, on which it was put."], "conventions": "A shift is positive where the binding energy is higher, and counts from a layer's mean line in the clean stack: Si 2p from that of the Si and N 1s from that of the amorphous Si₃N₄. A mean line is that of the layer's regular inner atoms, with their mean initial state and the mean screening of up to three of them. A shift's initial-state part is that of the core's Kohn–Sham level in the ground state, and its final-state part is the rest, which comes from how the hole is screened. Each binding energy is calculated as a difference from the same line in a gas, and put on an absolute scale by the measured Si 2p at 107.3 eV in SiH₄ (as given in Ozaki, arXiv:1607.05544, 2016) and N 1s at 405.56 eV in NH₃ (as given in Huang, J. Chem. Theory Comput., 20, 7990, 2024). A shift uses no measured value. The valence edge of Si is its bulk's, at the layer's middle in the clean stack, in each functional's own bands, and a crystal's includes spin–orbit coupling. Its distance from this cell's last filled level is our DFT code's, with r²SCAN's for PBEsol. A measurement from the Fermi level is higher by that level's height over the edge. An IAO charge is an atom's charge in our DFT code's intrinsic atomic orbitals, in HSE06, without the hole. Atoms keep their numbers in the clean stack. A depth counts from the plane that divides two layers, which an interface's own atoms can lie on either side of. Both interfaces are Si(001) under Si₃N₄. Added atoms follow the last. A change is an atom's binding energy with the defect, less its own in the clean stack. Places in Å count from the defect's centre, with z across the layers.", "mean_lines_of_the_clean_stack": [{"line": "Si 2p", "layer": "Si", "inner_atoms": 81, "of_which_a_hole_counts_in_the_mean": 1, "shift_eV": "the zero", "Si 2p binding energy from the valence edge of Si, eV": {"HSE06": 99.15, "r²SCAN": 99.3, "PBEsol": 99.61}, "standard_deviation_of_their_initial_state_shifts_in_PBEsol_eV": 0.13, "slope_of_the_layer's_initial_state_shifts_along_z_in_PBEsol_eV_per_nm": 0.06, "part of the line that is screening by the other layers, in the continuum model, eV": 0.02}, {"line": "Si 2p", "layer": "amorphous Si₃N₄", "inner_atoms": 23, "of_which_a_hole_counts_in_the_mean": 3, "shift_eV": {"HSE06": 2.58, "r²SCAN": 2.67, "PBEsol": 2.37}, "Si 2p binding energy from the valence edge of Si, eV": {"HSE06": 101.73, "r²SCAN": 101.97, "PBEsol": 101.98}, "standard_deviation_of_their_initial_state_shifts_in_PBEsol_eV": 0.36, "slope_of_the_layer's_initial_state_shifts_along_z_in_PBEsol_eV_per_nm": -0.1, "part of the line that is screening by the other layers, in the continuum model, eV": -0.12}, {"line": "N 1s", "layer": "amorphous Si₃N₄", "inner_atoms": 18, "of_which_a_hole_counts_in_the_mean": 3, "shift_eV": "the zero", "N 1s binding energy from the valence edge of Si, eV": {"HSE06": 397.28, "r²SCAN": 397.53, "PBEsol": 397.8}, "standard_deviation_of_their_initial_state_shifts_in_PBEsol_eV": 0.38, "slope_of_the_layer's_initial_state_shifts_along_z_in_PBEsol_eV_per_nm": -0.1, "part of the line that is screening by the other layers, in the continuum model, eV": -0.11}], "the_same_atoms_in_the_clean_stack": [{"atom": "Si186", "place": "1.4 Å into the amorphous Si₃N₄ from interface 1", "bonds_angstrom": {"N239": 1.696, "N133": 1.74, "N229": 1.771, "N219": 1.798}, "iao_charge": 1.45, "Si 2p shift, eV": {"HSE06": 2.64, "r²SCAN": 2.72, "PBEsol": 2.41}, "parts_of_PBEsol's_shift_eV": {"initial_state": 1.27, "final_state": 1.14}}, {"atom": "Si109", "place": "0.9 Å into the Si from interface 1", "bonds_angstrom": {"N211": 1.777, "N219": 1.833, "Si100": 2.366, "Si105": 2.525}, "iao_charge": 0.8, "Si 2p shift, eV": {"HSE06": 1.68, "r²SCAN": 1.67, "PBEsol": 1.5}, "parts_of_PBEsol's_shift_eV": {"initial_state": 1.17, "final_state": 0.33}}, {"atom": "N211", "place": "0.3 Å into the amorphous Si₃N₄ from interface 1", "bonds_angstrom": {"Si109": 1.777, "Si174": 1.778, "Si181": 1.78}, "bond_angles_degrees": [104, 116, 119], "iao_charge": -1.02, "N 1s shift, eV": {"HSE06": 0.09, "r²SCAN": 0.04, "PBEsol": 0.05}, "parts_of_PBEsol's_shift_eV": {"initial_state": 0.57, "final_state": -0.52}}], "with_the_defect": [{"charge": "0", "net_spin_moment_mu_B": 0, "Fermi levels at which our DFT code's HSE06 has it lowest of the charges that stayed at the defect, in eV over the valence edge of Si where that layer comes nearest, in a gap of 1.13 eV": [0.0, 1.13], "place": "0.3 Å into the amorphous Si₃N₄ from interface 1", "new_bonds_angstrom": {"Si186–H254": 1.5}, "atoms_with_a_hole": [{"atom": "Si186", "which": "bonded to the added H", "place": "1.8 Å into the amorphous Si₃N₄ from interface 1", "bonds_angstrom": {"H254": 1.505, "N239": 1.673, "N133": 1.721, "N229": 1.737}, "iao_charge": 1.3, "Si 2p shift, eV": {"HSE06": 2.06, "r²SCAN": 2.14, "PBEsol": 1.85}, "parts_of_PBEsol's_shift_eV": {"initial_state": 0.74, "final_state": 1.11}, "change_eV": {"HSE06": -0.58, "r²SCAN": -0.58, "PBEsol": -0.56}, "parts_of_PBEsol's_change_eV": {"initial_state": -0.53, "final_state": -0.03}}, {"atom": "Si109", "which": "3.2 Å from the defect's centre", "place": "1.0 Å into the Si from interface 1", "bonds_angstrom": {"N211": 1.823, "Si100": 2.362, "Si105": 2.448}, "bond_angles_degrees": [97, 107, 118], "iao_charge": 0.37, "Si 2p shift, eV": {"HSE06": 0.91, "r²SCAN": 0.86, "PBEsol": 0.77}, "parts_of_PBEsol's_shift_eV": {"initial_state": 0.89, "final_state": -0.12}, "change_eV": {"HSE06": -0.77, "r²SCAN": -0.81, "PBEsol": -0.72}, "parts_of_PBEsol's_change_eV": {"initial_state": -0.28, "final_state": -0.44}}, {"atom": "N211", "which": "3.6 Å from the defect's centre", "place": "0.3 Å into the amorphous Si₃N₄ from interface 1", "bonds_angstrom": {"Si181": 1.762, "Si174": 1.788, "Si109": 1.823}, "bond_angles_degrees": [107, 121, 123], "iao_charge": -1.0, "N 1s shift, eV": {"HSE06": 0.09, "r²SCAN": 0.05, "PBEsol": 0.05}, "parts_of_PBEsol's_shift_eV": {"initial_state": 0.74, "final_state": -0.69}, "change_eV": {"HSE06": 0.0, "r²SCAN": 0.01, "PBEsol": 0.0}, "parts_of_PBEsol's_change_eV": {"initial_state": 0.18, "final_state": -0.18}}], "near_atoms_angstrom": {"H254": [0.0, 0.0, 0.0], "Si186": [-0.1, 0.26, 1.48], "Si112": [1.69, -0.46, -1.61], "N229": [1.07, -0.9, 2.03], "Si184": [0.8, -2.19, 0.85], "N133": [-1.68, -0.27, 1.91], "N239": [-0.1, 1.92, 1.7], "Si158": [-2.15, -1.26, 0.62], "N238": [-0.88, -2.47, 0.57], "Si117": [-2.21, -0.11, -1.55], "N225": [1.7, -2.01, -0.66], "Si103": [-0.28, -0.57, -2.88], "Si109": [1.56, 2.47, -1.34], "H134": [-2.29, 0.5, 2.2], "Si174": [-0.63, 3.3, 0.8], "Si115": [-2.12, 2.35, -1.66], "N211": [0.98, 3.51, 0.04]}, "PBEsol's initial-state changes of the near atoms' lines, with no hole, eV": {"Si186 2p": -0.53, "Si112 2p": -0.06, "N229 1s": -0.05, "Si184 2p": 0.1, "N133 1s": -0.04, "N239 1s": 0.03, "Si158 2p": 0.08, "N238 1s": 0.03, "Si117 2p": 0.17, "N225 1s": 0.16, "Si103 2p": 0.13, "Si109 2p": -0.28, "Si174 2p": 0.05, "Si115 2p": 0.01, "N211 1s": 0.18}}], "agreement_of_the_functionals_on_the_changes": {"margin": 0.1, "all methods": {"on_each_atom's_sign": {"agree": 2, "disagree": 0, "too_close_to_tell": 1}, "on_each_pair's_order": {"agree": 3, "disagree": 0}}, "r²SCAN against HSE06": {"on_each_atom's_sign": {"agree": 2, "disagree": 0, "too_close_to_tell": 1}, "on_each_pair's_order": {"agree": 3, "disagree": 0}, "mean_difference": -0.01, "mean_absolute_difference_as_percent_of_the_mean_size": 3.7, "mean_absolute_difference_in_changes_between_atoms_as_percent_of_their_mean_size": 6.5}, "PBEsol against HSE06": {"on_each_atom's_sign": {"agree": 2, "disagree": 0, "too_close_to_tell": 1}, "on_each_pair's_order": {"agree": 3, "disagree": 0}, "mean_difference": 0.0233, "mean_absolute_difference_as_percent_of_the_mean_size": 5.2, "mean_absolute_difference_in_changes_between_atoms_as_percent_of_their_mean_size": 6.5}}, "median minutes for one hole on 32 CPUs, with each functional starting from the last one's orbitals": {"PBEsol": 3.0, "r²SCAN": 4.0, "HSE06": 15.2}, "run_times": ["single points of the ground state in VASP, in PBEsol, then r²SCAN, then HSE06, 2 runs (253 atoms): 1,261 to 1,359 s each on 32 vCPUs (AMD EPYC).", "single points with a core hole in VASP, in PBEsol, then r²SCAN, then HSE06, 13 runs (253 atoms): 944 to 1,513 s each on 32 vCPUs (AMD EPYC, Intel Xeon)."]}